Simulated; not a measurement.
{"formula": "Ni5Pt6In", "space_group": "P2/m", "property": "electric field gradients and quadrupole couplings", "method": {"name": "r²SCAN", "program": "our DFT code", "known_error": "These runs use our DFT code's usual PAW data, as the ground state did."}, "notes": ["The gradients are for atoms at rest. Vzz is the tensor's principal value of largest size. A coupling is the size of eQVzz/h, for the isotope's tabulated quadrupole moment Q (Stone, IAEA, INDC(NDS)-0833, 2021). A site's number counts its element's sites in the structure's order.", "Spin–orbit coupling is left out, which can move the gradients at and beside Pt and In. In our tests it moved some heavy elements' by next to nothing, and Bi's in Bi₂Se₃ by over half.", "The gradients are those of the magnetic state, whose order, uneven filling of the orbitals or slight distortion can give a site a gradient or an asymmetry that the structure's symmetry forbids. Where it makes a site's atoms differ, the largest is given. An NQR line leaves out the hyperfine field of that order, which would split it.", "The remaining notes are on the crystal's structure and ground state.", "r²SCAN can give a metal moments that are too large, or that the real one lacks, and can choose the wrong order."], "caution": "Some of these results are doubtful; see the notes after them.", "structure": {"cell": {"a": 4.557, "b": 5.544, "c": 6.608, "beta": 93.74}, "sites": [["Ni", "1a", 0, 0, 0], ["Ni", "2m", 0.3234, 0, 0.6745], ["Ni", "2n", 0.3335, 0.5, 0.6636], ["Pt", "2j", 0.5, 0.2396, 0], ["Pt", "4o", 0.1812, 0.2461, 0.3454], ["In", "1b", 0, 0.5, 0]], "relaxed_in": "r²SCAN", "starting_structure": "a calculated one from the Alexandria database"}, "values": {"sites": {"Ni1": {"Vzz_1e21_V_per_m2": 2.35, "asymmetry": 0.34, "isotope": "61Ni", "quadrupole_coupling_size_MHz": 9.2, "highest_NQR_line_MHz": 4.69}, "Ni2": {"Vzz_1e21_V_per_m2": 2.01, "asymmetry": 0.49, "isotope": "61Ni", "quadrupole_coupling_size_MHz": 7.89, "highest_NQR_line_MHz": 4.1}, "Ni3": {"Vzz_1e21_V_per_m2": 3.36, "asymmetry": 0.45, "isotope": "61Ni", "quadrupole_coupling_size_MHz": 13.2, "highest_NQR_line_MHz": 6.8}, "Pt1": {"Vzz_1e21_V_per_m2": 10.7, "asymmetry": 0.21, "Vzz_axis": "at 54° to its shortest bond (to Ni)"}, "Pt2": {"Vzz_1e21_V_per_m2": 8.92, "asymmetry": 0.22, "Vzz_axis": "at 49° to its shortest bond (to Ni)"}, "In": {"Vzz_1e21_V_per_m2": -4.85, "asymmetry": 0.31, "isotope": "115In", "quadrupole_coupling_size_MHz": 90.6, "highest_NQR_line_MHz": 15.0}}}, "ground_state": {"method": "r²SCAN", "program": "our DFT code", "energy_above_hull_meV_per_atom": 35, "magnetic_order": "ferromagnetic"}, "notes_on_the_results": {"notes": ["By Löwdin's projections in our DFT code, Pt1's d orbitals hold 9.06 electrons, and dxy + dx²−y² − (dxz + dyz)/2 − dz² is −0.05, with z along the axis of Vzz; Pt2's d orbitals hold 9.06 electrons, and dxy + dx²−y² − (dxz + dyz)/2 − dz² is −0.09, with z along the axis of Vzz. These counts move charge from anions to cations, so they compare only between sites with like neighbours, and to about 0.03 electron. A positive imbalance makes Vzz more positive, but uneven p orbitals, which aren't counted, often outweigh it.", "The gradient at Pt1 and Pt2 is what is left of large parts that cancel.", "The gradient at Ni1, Ni2 and Ni3 is less sure than the known error says. In our repeats of gradients over 0.3 × 10²¹ V/m² that passed our other checks, our DFT code's and VASP's sizes differed by over a quarter at 17 of 48 sites of Ni, against 4% of the sites of most other elements.", "At Ni1, Ni2, Ni3 and In, a coarser mesh of k-points may change the gradient by up to a quarter, or by 0.04 × 10²¹ V/m² where it is small.", "We haven't compared a gradient at Pt1 and Pt2 with measurement, so the known error doesn't cover it."]}, "run_times": {"this_property": ["Our DFT code, r²SCAN single point with electric field gradients (12 atoms, 1,120 k-points, spin-polarised): 5.2 min on 16 vCPUs (Intel Xeon).", "Our DFT code, r²SCAN single point with electric field gradients on a coarser k-mesh as a check (12 atoms, 540 k-points, spin-polarised): 3.3 min on 16 vCPUs (Intel Xeon).", "Our DFT code, r²SCAN single point (12 atoms, 540 k-points, spin-polarised): 3.9 min on 32 vCPUs (Intel Xeon).", "Together these used 4.3 vCPU-hours."]}}